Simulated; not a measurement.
{"formula": "PdRhTe3", "space_group": "Cmc2_1", "property": "relaxed structure and formation energy", "method": {"name": "r²SCAN", "program": "dft", "known_error": "On compounds other than oxides and halides in our tests, it missed measured formation enthalpies by 0.06 eV per atom and volumes by 1.6% on average. Its competing phases and elements may have used any of our builds. Put on one zero, their energies agreed within 0.13 meV per atom in nine of ten, but about one magnetic run in fifty ended in another state."}, "notes": ["A learned potential took the relaxation's first steps, and DFT finished it. No distortion of lower symmetry was looked for, except any that an order of spins or orbitals brings, so the crystal may be unstable against one.", "The values with spin–orbit coupling rest on a further run, with no atom moved. All the others leave it out.", "The hull is built from a list of measured and predicted phases of these elements, in the same method. Most of those were relaxed by a learned potential and then loosely by DFT, which in a few left the potential's cell as it was.", "In our tests the cohesive energies of 22 transition metals missed by 0.4 eV per atom on average, and a compound carries its elements' errors in proportion.", "The states at the Fermi level are averaged over about 0.1 eV.", "A label such as Te1 counts that element's sites, in the structure's order.", "The formation energy is relative to fcc Pd (ferromagnetic in r²SCAN, unlike the real metal; the moments lower that metal by about 10 meV per Pd atom), fcc Rh and trigonal Te.", "Our list of phases has no other structure of this formula, so none was compared."], "values": {"formation_energy_eV_per_atom": -0.407, "energy_above_hull_meV_per_atom": 25, "cohesive_energy_eV_per_atom": 3.68, "band_gap_eV": 0.0, "states_at_fermi_level_per_eV_per_atom": 0.63, "unenhanced_sommerfeld_coefficient_mJ_per_K2_per_mol_of_atoms": 1.49, "density_g_per_cm3": 8.42, "volume_Å3_per_atom": 23.35, "magnetic_order": "none", "formation_energy_with_spin_orbit_eV_per_atom": -0.398, "band_gap_with_spin_orbit_eV": 0.0, "states_at_fermi_level_with_spin_orbit_per_eV_per_atom": 0.63, "dimensions_of_bonding": 3, "is_polar": true, "nearest_neighbours_Å": {"Rh–Te": 2.65, "Pd–Te": 2.68}, "neighbours": {"Pd": "5 Te (1 at 2.68, 2 at 2.73 and 2 at 2.78 Å) and 2 Pd at 2.86 Å [1 more Te at 3.45 Å]", "Rh": "6 Te at 2.65 to 2.70 Å [RhTe₆ octahedron, angles 82 to 98°]", "Te1": "2 Rh at 2.68 Å, 1 Pd at 2.68 Å and 1 Te at 2.97 Å", "Te2": "3 Rh (1 at 2.65 and 2 at 2.69 Å) and 1 Te at 2.97 Å", "Te3": "1 Rh at 2.70 Å and 4 Pd (2 at 2.73 and 2 at 2.78 Å)"}, "lowest_mixture_of_other_formulas": [{"formula": "RhTe2", "space_group": "C2/m", "share_of_atoms": 0.525, "formation_energy_eV_per_atom": -0.469, "structure_is_by_analogy": true}, {"formula": "Pd3Te2", "space_group": "R32", "share_of_atoms": 0.25, "formation_energy_eV_per_atom": -0.398, "structure_is_from": "OQMD"}, {"formula": "Pd2RhTe6", "space_group": "P-31m", "share_of_atoms": 0.225, "formation_energy_eV_per_atom": -0.384, "structure_is_by_analogy": true}], "energy_above_that_mixture_meV_per_atom": 25}, "structure": {"cell": {"a": 4.043, "b": 21.005, "c": 5.499}, "sites": [["Pd", "4a", 0, 0.0191, 0], ["Rh", "4a", 0, 0.3255, 0.0111], ["Te", "4a", 0, 0.1302, 0.2398], ["Te", "4a", 0, 0.2121, 0.7989], ["Te", "4a", 0, 0.4443, 0.1981]], "relaxed_in": "r²SCAN", "before_relaxation": {"source": "a calculated one from the Alexandria database", "space_group": "Cmc2_1", "cell": {"a": 4.086, "b": 21.032, "c": 5.513}, "sites": [["Pd", "4a", 0, 0.0183, 0], ["Rh", "4a", 0, 0.3255, 0.0128], ["Te", "4a", 0, 0.1295, 0.244], ["Te", "4a", 0, 0.2119, 0.7997], ["Te", "4a", 0, 0.444, 0.201]]}}, "notes_on_the_results": {"notes": ["Through its 5 Te, Pd shares edges with 4 Pd, and corners with 4 Pd (Pd–Te–Pd 128°) and 6 Rh. Through its 6 Te, Rh shares edges with 2 Rh, and corners with 6 Pd and 4 Rh (Rh–Te–Rh 122°).", "The RhTe₂ in the mixture lies 37 meV per atom below a measured form, which is in space group Pa-3 (COD 4124648).", "No lower state came from starting with parallel or opposed spins."]}, "run_times": {"relaxation_and_ground_state": ["The learned potential PET-MAD, first guess at the structure, which DFT may not use (10 atoms): 9 s on 4 vCPUs (AMD EPYC).", "r²SCAN single point, 9 runs (10 atoms): from 21 s (48 k-points, spin-polarised) to 44 s (384 k-points) on 4 vCPUs (AMD EPYC), summing to 4.5 min.", "r²SCAN single point, 5 runs (spin-polarised, light settings): from 16 s (10 atoms, 189 k-points) to 47 s (20 atoms, 100 k-points) on 16 vCPUs (AMD EPYC), summing to 2.6 min.", "r²SCAN relaxation (10 atoms, 189 k-points, 7 steps): 16 s on 16 vCPUs (AMD EPYC).", "r²SCAN single point with band energies (10 atoms, 200 k-points, bands at 186 k-points): 27 s on 16 vCPUs (AMD EPYC).", "r²SCAN single point with density of states (10 atoms, 100 k-points, 800-point k-mesh for the density of states): 17 s on 16 vCPUs (AMD EPYC).", "r²SCAN+SOC single point with density of states (10 atoms, 100 k-points, 800-point k-mesh for the density of states): 58 s on 16 vCPUs (AMD EPYC).", "Together these used 92 vCPU-minutes."]}}